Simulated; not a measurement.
{"formula": "BaTi(PO4)2", "space_group": "P-3m1", "property": "refractive index and optical absorption", "method": {"name": "r²SCAN by independent particles, moved to HSE06's gap, without excitons, local fields, phonons or spin–orbit coupling", "program": "dft", "known_error": "In our tests on 54 crystals with direct gaps over 1.2 eV, it missed the refractive index measured below the gap by 3% on average, while Abbe numbers were about a quarter too high, and absorption near the edge was often only half the measured."}, "notes": ["The onsets share the error of HSE06's gap. In our tests on 35 oxides of early transition metals to which it gave over 4 eV, HSE06's gap was always wider than the measured one, mostly an edge of absorption, by 1.0 eV on average.", "The remaining notes are on the crystal's structure and ground state.", "The gap in r²SCAN is typically 20 to 30% too narrow, by our tests."], "values": {"refractive_index_at_long_wavelengths": 1.79, "electronic_permittivity": 3.2, "refractive_index_at_589_nm": 1.83, "birefringence_at_long_wavelengths": 0.006, "birefringence_at_589_nm": 0.002, "abbe_number": 24, "onset_of_direct_absorption_at_1_per_μm_eV": 4.22, "onset_above_band_gap_eV": 0.16, "onset_of_direct_absorption_at_10_per_μm_eV": 4.6, "direct_absorption_at_589_nm_per_μm": 0, "efficiency_of_an_ideal_solar_cell_0.5_μm_thick_by_direct_absorption_percent": 0.0}, "structure": {"cell": {"a": 5.155, "c": 7.361}, "sites": [["Ba", "1a", 0, 0, 0], ["Ti", "1b", 0, 0, 0.5], ["P", "2d", "1/3", "2/3", 0.2683], ["O", "2d", "1/3", "2/3", 0.0636], ["O", "6i", 0.1714, 0.8286, 0.3404]], "relaxed_in": "r²SCAN", "starting_structure": "a calculated one from the Alexandria database"}, "ground_state": {"method": "r²SCAN", "program": "dft", "energy_above_hull_meV_per_atom": 18, "magnetic_order": "none"}, "notes_on_the_results": {"notes": ["Every transition is moved up by 1.25 eV, which makes the least direct gap 4.10 eV, as in HSE06. The band gap in HSE06 is 4.06 eV, and without phonons nothing is absorbed between the two.", "The transition across r²SCAN's least direct gap, at Γ, is forbidden or nearly so: its Kane energy 2|p|²/m is under 0.01 eV. The first transition at that point whose mean Kane energy is 1 eV or more lies 0.67 eV higher.", "Some polarisation reaches 1 per μm at 4.20 eV, and at 4.32 eV all of them do, a spread of 0.12 eV. By axis, it is first reached at 4.20 eV across c and 4.32 eV along c.", "Up to 11 eV, the mean ε₂, smoothed by 0.1 eV, has peaks of 4.6 at 5.1 eV, 2.1 at 7.0 eV, 2.2 at 8.9 eV and 1.9 at 10.0 eV.", "The remaining notes are on the crystal's structure and ground state.", "The crystal lies 18 meV per atom above another structure of this formula, one from the Materials Project in space group C2/m."]}, "run_times": {"this_property": ["HSE06 single point with band energies (12 atoms, 75 k-points, bands at 5 k-points): 23 s on 16 vCPUs (AMD EPYC).", "r²SCAN single point with independent-particle optics (12 atoms, 144 k-points, 87 bands, k·p interpolation between the k-points): 33 s on 4 vCPUs (AMD EPYC).", "r²SCAN single point with independent-particle optics (12 atoms, 144 k-points, 1 k-point for the optics, 30 empty bands): 13 s on 4 vCPUs (AMD EPYC).", "Together these used 9.2 vCPU-minutes."]}}